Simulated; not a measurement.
{"formula": "SrZn2As2", "space_group": "P-3m1", "property": "point defect", "of": {"defect": "interstitial As"}, "method": {"name": "HSE06 supercell at one k-point, with the atoms held where r²SCAN left them after a search in PBEsol, and corrected for its size", "program": "VASP 6.6.1, with our DFT code for the band gap and the permittivities, our DFT code for the step to the valence-band top, and pydefect 0.10.1 for the correction", "known_error": "This sort of defect wasn't checked systematically, but donors' levels deeper than 0.1 eV were 0.3 eV from measured ones on average, and anion vacancies' 0.5 eV. Any check of this hybrid's levels against measurement, here or in the notes, used r²SCAN's step from the supercell's highest filled level to the valence-band top. None was repeated with the hybrid's own step, which is used here. That step is calculated in our DFT code, and is taken to be the same in VASP."}, "notes": ["Charges from +3 to −3 were calculated, in a supercell of 50 atoms whose images lie 10.3 Å apart. There, at one mean-value k-point, away from Γ, VASP relaxed 25 defect structures with PBEsol, and then, with r²SCAN, the best at each charge that the defect held. A relaxation stops, often at its first step in the second functional, once it is predicted to gain under 4 meV more in the first or 8 meV in the second, and that gain is counted. One that runs out of steps may have up to 50 meV left. The size correction (after Kumagai and Oba) uses a static permittivity of 17 to 20 by axis.", "Only its likeliest places were calculated, so a lower one may have been missed. Only the nearest neighbours are listed, so longer bonds may be left out."], "caution": "The crystal's structure or ground state is in some doubt; see the notes after the results.", "values": {"host_band_gap_eV": 1.14, "stable_charges": [1, -1], "further_charges_may_be_stable": true, "transition_levels": [{"charges": "+1/-1", "above_valence_band_eV": 0.59, "below_conduction_band_eV": 0.56}]}, "structure": {"cell": {"a": 4.214, "c": 7.271}, "sites": [["Sr", "1a", 0, 0, 0], ["Zn", "2d", "1/3", "2/3", 0.3713], ["As", "2d", "1/3", "2/3", 0.7278]], "relaxed_in": "r²SCAN", "starting_structure": "a calculated one from the Materials Project"}, "ground_state": {"method": "r²SCAN", "program": "our DFT code", "energy_above_hull_meV_per_atom": 0, "magnetic_order": "none"}, "notes_on_the_results": {"notes": ["VASP then ran HSE06 on five of the defect's structures and on the perfect cell, with the atoms held. Those are the states that were stable in r²SCAN or might become so, and the hybrid hasn't tested any other charge. The valence-band top is the perfect cell's highest level, moved by HSE06's own step from its k-point to the true top, and the gap of 1.1 eV is HSE06's by our DFT code. The step from the perfect cell's highest filled level to the valence-band top is 0.48 eV, by two HSE06 runs in our DFT code on r²SCAN's structures: the perfect supercell at its one k-point, and the crystal's own cell on a k-mesh. Having only one k-point shifts that level, usually downwards through the exact exchange, and counting the step from it cancels that error.", "As the Fermi level rises through the gap, the defect's charge goes from +1 to −1. (+1/−1) lies 0.59 eV above the valence-band top and 0.56 eV below the conduction-band bottom. It takes more than one electron at once, but there the charge 0 lies 0.07 eV higher, so near that a negative U isn't shown.", "Counting from the valence-band top, the study from r²SCAN's energies, in the same gap, has (+1/−1) at 0.55 eV.", "At a charge of −1, it has 3 Zn at 2.33 to 2.69 Å, 1 As at 2.35 Å and 1 Sr at 3.03 Å, and one As atom has moved 0.7 Å away from it. At a charge of +1, it has 5 Zn at 2.40 to 3.31 Å, 2 As at 2.42 to 2.54 Å and 1 Sr at 3.31 Å, and one Zn atom has moved 0.8 Å away from it.", "The remaining notes are on the crystal's structure and ground state.", "Learned potentials relaxed some other structures of this formula and put them higher, and DFT didn't calculate them, so one may still be lower.", "At its size, the gap in r²SCAN is typically 20 to 40% too narrow, by our tests, and can be under half the real one."]}, "run_times": {"this_property": ["Our DFT code, r²SCAN single point (5 atoms, 144 k-points): 5 s on 4 vCPUs (Intel Xeon 6975P-C).", "Our DFT code, HSE06 single point with band energies (5 atoms, 196 k-points, bands at 2 k-points): 94 s on 16 vCPUs (AMD EPYC 7R43).", "Our DFT code, r²SCAN single point with band energies (5 atoms, 196 k-points, bands at 4 k-points): 3 s on 4 vCPUs (Intel Xeon 6975P-C).", "Our DFT code, r²SCAN DFPT Γ-point phonons, permittivity and Born charges with their ground state (5 atoms, 375 k-points, further k-points of its own for the field's response): 43 s on 16 vCPUs (AMD EPYC).", "pydefect, finite-size charge corrections, 33 runs: 1 to 4 s each on 4 vCPUs, summing to 73 s.", "Our DFT code, HSE06 single point of the perfect supercell for the step to the valence-band top (50 atoms, 1 k-point): 20 s on 16 vCPUs (Intel Xeon).", "Our DFT code, HSE06 single point with band edges for the step to the valence-band top (5 atoms, 196 k-points): 10 s on 16 vCPUs (Intel Xeon).", "Its runs, timed or not, include those on the perfect crystal, and the semilocal search for the defect's structures."]}}